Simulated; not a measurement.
{"formula": "Sr2Ni5Zn12", "space_group": "R-3m", "property": "relaxed structure and formation energy", "method": {"name": "r²SCAN", "program": "dft", "known_error": "On alloys and other crystals with few anions or none in our tests, it missed measured formation enthalpies by 0.05 eV per atom and volumes by 1.5% on average. Its competing phases and elements may have used any of our builds. Put on one zero, their energies agreed within 0.13 meV per atom in nine of ten, but about one magnetic run in fifty ended in another state."}, "notes": ["A learned potential took the relaxation's first steps, and DFT finished it. No distortion of lower symmetry was looked for, except any that an order of spins or orbitals brings, so the crystal may be unstable against one.", "The hull is built from a list of measured and predicted phases of these elements, in the same method. Most of those were relaxed by a learned potential and then loosely by DFT, which in a few left the potential's cell as it was.", "In our tests the cohesive energies of 22 transition metals missed by 0.4 eV per atom on average, and a compound carries its elements' errors in proportion.", "The states at the Fermi level are averaged over about 0.1 eV.", "A label such as Ni1 counts that element's sites, in the structure's order.", "The formation energy is relative to fcc Sr (ferromagnetic in r²SCAN, unlike the real metal; the moments lower that metal by about 8 meV per Sr atom), ferromagnetic fcc Ni and hcp Zn.", "Our list of phases has no other structure of this formula, so none was compared."], "values": {"formation_energy_eV_per_atom": -0.217, "energy_above_hull_meV_per_atom": 42, "cohesive_energy_eV_per_atom": 2.56, "band_gap_eV": 0.0, "states_at_fermi_level_per_eV_per_atom": 0.47, "unenhanced_sommerfeld_coefficient_mJ_per_K2_per_mol_of_atoms": 1.11, "density_g_per_cm3": 7.19, "volume_Å3_per_atom": 15.24, "magnetic_order": "none", "dimensions_of_bonding": 3, "is_polar": false, "nearest_neighbours_Å": {"Ni–Ni": 2.47, "Ni–Zn": 2.48, "Sr–Ni": 3.12}, "neighbours": {"Sr": "4 Ni (1 at 3.12 and 3 at 3.42 Å), 15 Zn at 3.13 to 3.52 Å and 1 Sr at 3.91 Å", "Ni1": "4 Ni (1 at 2.47 and 3 at 2.72 Å), 9 Zn (3 at 2.58 and 6 at 2.78 Å) and 1 Sr at 3.12 Å", "Ni2": "8 Zn at 2.48 Å, 2 Ni at 2.72 Å and 2 Sr at 3.42 Å [icosahedron]", "Zn1": "4 Ni (2 at 2.48 and 2 at 2.78 Å), 6 Zn (2 at 2.49, 2 at 2.62 and 2 at 2.75 Å) and 2 Sr at 3.24 Å [distorted icosahedron]", "Zn2": "3 Ni (2 at 2.48 and 1 at 2.58 Å), 6 Zn (2 at 2.62, 2 at 2.75 and 2 at 2.82 Å) and 3 Sr (1 at 3.13, 1 at 3.31 and 1 at 3.52 Å)"}, "lowest_mixture_of_other_formulas": [{"formula": "SrZn5", "space_group": "Pnma", "share_of_atoms": 0.395, "formation_energy_eV_per_atom": -0.26, "structure_is_from": "the Materials Project"}, {"formula": "NiZn", "space_group": "P4/mmm", "share_of_atoms": 0.368, "formation_energy_eV_per_atom": -0.254, "structure_is_from": "the Materials Project"}, {"formula": "SrNi2Zn3", "space_group": "Cmcm", "share_of_atoms": 0.237, "formation_energy_eV_per_atom": -0.267, "structure_is_from": "OQMD"}], "energy_above_that_mixture_meV_per_atom": 42}, "structure": {"cell": {"a": 8.916, "c": 12.621}, "sites": [["Sr", "6c", 0, 0, 0.345], ["Ni", "6c", 0, 0, 0.0978], ["Ni", "9d", 0.5, 0, 0.5], ["Zn", "18f", 0.2794, 0, 0], ["Zn", "18h", 0.1525, 0.8475, 0.1815]], "relaxed_in": "r²SCAN", "before_relaxation": {"source": "a calculated one from the Alexandria database", "space_group": "R-3m", "cell": {"a": 9.03, "c": 12.809}, "sites": [["Sr", "6c", 0, 0, 0.3444], ["Ni", "6c", 0, 0, 0.0983], ["Ni", "9d", 0.5, 0, 0.5], ["Zn", "18f", 0.2811, 0, 0], ["Zn", "18h", 0.1532, 0.8468, 0.1825]]}}, "notes_on_the_results": {"notes": ["The relaxed crystal is itself among the listed phases, one from Alexandria.", "No lower state came from starting with parallel or opposed spins."]}, "run_times": {"relaxation_and_ground_state": ["The learned potential PET-OMat, first guess at the structure, which DFT may not use (19 atoms): 10 s on 4 vCPUs (Intel Xeon).", "r²SCAN single point, 6 runs (19 atoms): from 8 s (112 k-points, light settings) to 34 s (112 k-points, spin-polarised, light settings) on 4 vCPUs, summing to 2.5 min.", "r²SCAN single point, 4 runs (spin-polarised, light settings): from 7 s (19 atoms, 112 k-points) to 32 s (38 atoms, 4×4×4 k-mesh) on 16 vCPUs, summing to 79 s.", "r²SCAN single point (38 atoms, 64 k-points, spin-polarised, light settings): 4 s on one H100 GPU.", "r²SCAN relaxation (19 atoms, 175 k-points, 6 steps): 14 s on 16 vCPUs (AMD EPYC).", "r²SCAN single point with band energies (19 atoms, 175 k-points, bands at 98 k-points): 45 s on 4 vCPUs (AMD EPYC 9R45).", "Together these used 39 vCPU-minutes and 4 s of an H100."]}}